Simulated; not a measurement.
{"material": "amorphous As₁₈Se₈₂", "family": "infrared chalcogenide glasses", "design": {"base": "Se", "second": "As", "second_percent": 18, "third": null, "third_percent": 0, "fourth": null, "fourth_percent": 0}, "nominal_atomic_percent": {"As": 18.0, "Se": 82.0}, "method": "One cell of this glass, which learned potentials quenched from the melt and DFT then relaxed. One cell's values scatter about the glass's. The melts were cooled under a load, which was chosen to bring six trial glasses near their measured densities. So fast a quench leaves more disorder than a real glass has, and the composition may really crystallise or unmix. VASP then calculated the cells in r²SCAN+rVV10 at one k-point, without spin. A cell counts as relaxed if no force is over 0.15 eV/Å. A learned potential proposes how the ions follow a strain or a field, and directions in which it slides are pinned. That can leave one cell's modulus a fifth too high. The moduli are Voigt's averages, an upper bound. Neighbours are counted within 0.4 Å of the sum of their covalent radii but not across four-membered rings, and their means are over the atoms. The mean bond length averages each kind of bond's median. The formation energy is from the elements' crystals and molecules, whose runs had their own cutoff and k-meshes, with no correction. The electrons' responses are plain r²SCAN's. The spectrum is of independent electrons on a finer mesh, with the empty bands raised by HSE06's shift. Tauc's line is fitted where α is 100,000 to 400,000 per cm. The index is at 1550 nm, from that spectrum alone. The index leaves out the defects' absorption, below the Tauc gap or under 0.25 eV in r²SCAN. A nearly gapless cell's index can be a fifth from the others'.", "check_against_measurements": {"summary": "Against measurements on chalcogenide films and glasses, this method's mean error, and its root-mean-square error in a change, were: density 3% low and 4% (32 cases, and 1 with no value); Young's modulus 14% low and 20% (32 cases); index 7% high and 11% (18 cases); dielectric constant κ 4% high and 24% (8 cases, and 2 with no value); Tauc gap 22% low and 29% (27 cases). Over amorphous materials of all sorts, they were 1% high and 2% for 50 bond lengths, and 1% high and 13% for 53 coordination numbers. Between like materials the Tauc gap did no better than predicting no change. There were too few cases to judge dielectric constant κ. No formation energy or thermal conductivity was compared.", "properties": {"density": {"bar": "met", "least_change_taken_as_resolved": "10%"}, "Young's modulus": {"bar": "missed, with an error in a change of 20%, against a bar of 13% and 44% for predicting no change", "least_change_taken_as_resolved": "22%"}, "refractive index": {"bar": "missed, with an error in a change of 11%, against a bar of 3.5% and 22% for predicting no change", "least_change_taken_as_resolved": "13%"}, "mean bond length": {"bar": "missed, with an error in a change of 2.7% among films, against a bar of 2% and 22% for predicting no change", "least_change_taken_as_resolved": "4%"}, "mean coordination number": {"bar": "missed, with an error in a change of 13% (15% among films), against a bar of 10% and 69% for predicting no change", "least_change_taken_as_resolved": "17%"}}, "failed": {"Tauc gap, between like materials": "an error in a change of 29%, against a bar of 9% and 24% for predicting no change"}}, "atoms_in_the_cell": {"As": 18, "Se": 82}, "density_g_per_cm3": 4.218, "youngs_modulus_gpa": 11.925, "mean_coordination": 2.18, "mean_bond_length_angstrom": 2.389, "formation_energy_ev_per_atom": 0.028, "static_dielectric_constant": 8.17, "refractive_index": 2.634, "tauc_gap_ev": 1.594, "bulk_modulus_gpa": 10.474, "shear_modulus_gpa": 4.551, "electronic_dielectric_constant": 6.843, "hse06_gap_between_levels_at_gamma_ev": 1.944, "failures": [], "structure_from_the_learned_potential": {"cubic_cell_side_angstrom": 14.406, "positions_angstrom": {"As": [[0.31, 0.761, 8.26], [12.237, 7.032, 4.602], [9.717, 1.583, 7.582], [12.909, 12.588, 10.361], [11.501, 0.447, 14.136], [10.707, 6.545, 10.554], [8.497, 11.692, 2.67], [7.11, 5.24, 5.591], [0.777, 10.563, 14.355], [2.671, 4.972, 12.123], [9.083, 9.065, 11.889], [5.958, 8.389, 6.327], [3.81, 8.175, 11.889], [13.225, 2.093, 11.556], [1.004, 5.844, 5.851], [7.584, 2.093, 12.118], [8.721, 2.378, 4.454], [0.483, 13.659, 13.412]], "Se": [[7.481, 1.851, 0.069], [4.506, 0.731, 6.153], [9.673, 5.46, 8.677], [2.726, 10.115, 10.956], [3.936, 2.304, 13.476], [10.362, 4.508, 11.796], [4.119, 6.596, 0.79], [5.92, 11.214, 9.779], [2.329, 6.791, 10.598], [11.036, 9.975, 6.3], [12.56, 4.224, 12.595], [0.348, 9.345, 8.818], [0.945, 12.098, 3.191], [8.324, 9.027, 8.299], [14.226, 8.526, 13.489], [2.279, 3.908, 5.09], [2.346, 0.411, 5.272], [2.417, 5.023, 1.172], [8.065, 5.101, 1.455], [3.121, 10.187, 0.327], [12.174, 5.644, 1.116], [3.573, 8.577, 1.961], [11.096, 0.938, 11.833], [11.555, 3.607, 1.983], [7.552, 2.093, 6.555], [10.591, 12.133, 5.443], [4.349, 4.061, 7.906], [1.178, 13.437, 6.767], [3.94, 5.023, 3.817], [3.732, 11.209, 6.682], [6.263, 12.181, 2.021], [8.3, 8.626, 1.065], [0.699, 13.278, 11.016], [3.809, 0.2, 2.141], [6.09, 5.641, 11.054], [4.345, 11.716, 11.451], [13.088, 6.298, 10.195], [0.931, 5.338, 13.747], [14.156, 10.384, 2.108], [10.851, 10.265, 13.027], [9.49, 13.843, 2.315], [8.284, 12.055, 5.031], [6.344, 3.919, 0.391], [2.412, 7.731, 5.491], [5.844, 3.737, 4.103], [13.14, 0.733, 3.414], [6.397, 4.64, 8.955], [13.675, 11.378, 8.373], [14.379, 6.379, 3.733], [6.702, 7.271, 4.343], [13.558, 3.005, 3.265], [7.28, 0.18, 9.376], [0.533, 14.131, 2.134], [12.517, 14.253, 8.599], [4.086, 1.725, 8.239], [1.806, 3.205, 10.682], [14.399, 1.636, 13.607], [10.634, 1.232, 5.361], [9.767, 10.117, 9.836], [11.26, 7.406, 2.41], [3.97, 7.38, 7.245], [5.846, 7.947, 10.522], [7.711, 14.134, 11.653], [9.547, 7.323, 7.231], [9.303, 4.723, 4.732], [6.0, 14.398, 2.929], [12.966, 9.268, 5.138], [13.339, 3.884, 8.309], [5.012, 10.169, 5.028], [13.767, 2.242, 6.626], [1.205, 4.36, 8.729], [6.498, 9.585, 14.344], [3.881, 0.016, 14.225], [5.229, 12.526, 7.937], [12.698, 12.795, 13.874], [9.397, 13.649, 14.364], [5.181, 2.257, 11.535], [13.24, 7.632, 8.231], [9.153, 13.737, 8.243], [12.813, 9.574, 11.923], [8.771, 6.671, 14.26], [7.643, 10.827, 12.693]]}}, "structure_relaxed_by_dft": {"cubic_cell_side_angstrom": 14.55, "positions_angstrom": {"As": [[0.289, 0.69, 8.338], [12.417, 7.128, 4.683], [9.748, 1.5, 7.802], [13.077, 12.589, 10.354], [11.608, 0.451, 14.129], [10.879, 6.583, 10.667], [8.672, 11.945, 2.634], [7.1, 5.369, 5.632], [0.778, 10.63, 14.478], [2.712, 4.994, 12.177], [9.212, 9.164, 11.94], [6.005, 8.489, 6.414], [3.798, 8.186, 11.951], [13.339, 2.101, 11.566], [1.004, 6.011, 5.926], [7.663, 2.134, 12.213], [8.664, 2.327, 4.659], [0.444, 13.779, 13.486]], "Se": [[7.551, 1.897, 0.034], [4.57, 0.793, 6.242], [9.862, 5.577, 8.725], [2.731, 10.185, 11.098], [4.036, 2.322, 13.627], [10.442, 4.518, 11.886], [4.139, 6.625, 0.864], [5.944, 11.299, 9.834], [2.337, 6.784, 10.634], [11.122, 10.203, 6.395], [12.605, 4.185, 12.713], [0.402, 9.282, 9.052], [1.057, 12.329, 3.104], [8.389, 9.099, 8.404], [14.257, 8.623, 13.654], [2.256, 4.012, 5.294], [2.405, 0.525, 5.347], [2.418, 5.026, 1.113], [8.325, 5.159, 1.38], [3.129, 10.185, 0.32], [12.322, 5.646, 1.186], [3.543, 8.598, 1.998], [11.256, 0.868, 11.788], [11.717, 3.563, 1.996], [7.602, 2.159, 6.838], [10.715, 12.391, 5.572], [4.412, 4.114, 8.03], [1.234, 13.625, 6.768], [3.849, 4.97, 3.821], [3.724, 11.299, 6.786], [6.383, 12.362, 2.055], [8.323, 8.722, 1.038], [0.686, 13.323, 11.094], [3.885, 0.233, 2.21], [6.158, 5.714, 11.169], [4.441, 11.693, 11.599], [13.263, 6.256, 10.426], [0.98, 5.424, 13.823], [14.349, 10.599, 2.119], [10.936, 10.405, 13.094], [9.63, 14.111, 2.224], [8.442, 12.377, 4.999], [6.51, 3.966, 0.465], [2.471, 7.853, 5.602], [5.858, 3.882, 4.111], [13.314, 0.76, 3.562], [6.466, 4.686, 9.08], [13.983, 11.332, 8.463], [0.041, 6.654, 3.798], [6.689, 7.394, 4.387], [13.669, 3.021, 3.354], [7.341, 0.125, 9.505], [0.513, 14.367, 2.133], [12.674, 14.221, 8.559], [4.125, 1.781, 8.348], [1.808, 3.23, 10.749], [14.533, 1.614, 13.614], [10.7, 1.4, 5.554], [9.831, 10.26, 9.894], [11.33, 7.33, 2.505], [4.013, 7.486, 7.356], [5.848, 7.989, 10.589], [7.909, 14.323, 11.789], [9.699, 7.472, 7.315], [9.254, 4.705, 4.748], [6.075, 14.54, 3.017], [13.012, 9.423, 5.215], [13.47, 3.866, 8.388], [5.076, 10.332, 5.155], [13.908, 2.219, 6.73], [1.195, 4.385, 8.802], [6.563, 9.666, 14.388], [3.866, 0.065, 14.433], [5.151, 12.659, 8.078], [12.799, 12.919, 13.932], [9.508, 13.795, 14.431], [5.226, 2.194, 11.654], [13.394, 7.616, 8.462], [9.105, 13.751, 8.26], [12.942, 9.711, 12.042], [8.894, 6.8, 14.349], [7.76, 10.915, 12.778]]}}, "run_times": ["melt and quench on a learned NEP in LAMMPS, and an anneal on PET-MAD-S 1.6, 6 runs (100 atoms): 701 to 837 s each on 4 vCPUs (Intel Xeon).", "r²SCAN+rVV10 relaxation in VASP, 6 runs (100 atoms): 548 to 2,835 s each on 16 vCPUs (AMD EPYC, Intel Xeon).", "r²SCAN response to a field in VASP, 4 runs (100 atoms): 1,066 to 1,596 s each on 16 vCPUs (Intel Xeon).", "r²SCAN+rVV10 force constants in VASP, 4 runs (100 atoms): 445 to 817 s each on 16 vCPUs (AMD EPYC, Intel Xeon).", "r²SCAN+rVV10 elastic constants in VASP, 6 runs (100 atoms): 660 to 1,261 s each on 16 vCPUs (AMD EPYC, Intel Xeon).", "HSE06 levels in VASP, 4 runs (100 atoms): 152 to 250 s each on 16 vCPUs (AMD EPYC, Intel Xeon).", "r²SCAN optical spectrum in VASP, 4 runs (100 atoms): 513 to 660 s each on 16 vCPUs (AMD EPYC, Intel Xeon)."]}